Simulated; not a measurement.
{"formula": "Mg2Ru5GeSi2", "space_group": "P4/mbm", "property": "Mössbauer parameters", "of": {"nucleus": "99Ru"}, "method": {"name": "r²SCAN", "program": "dft", "known_error": "In our tests its isomer shifts missed 11 measured ones by 0.06 mm/s on average, of a range of 1.9."}, "notes": ["The parameters are for atoms at rest. Velocities are for the γ ray of 89.4 keV. The coupling is eQVzz, for the excited level's tabulated quadrupole moment Q of +231 mb (Stone, IAEA, INDC(NDS)-0833, 2021). A site's number counts its element's sites in the structure's order.", "The hyperfine field rests on the calculated magnetic order, leaves out its orbital and dipolar parts, which can be as large, and isn't given as a value. In our tests on two oxides, with parallel spins, it was 0.9 and 2.9 times the measured one.", "The isomer shift is against Ru metal, from the density at the nucleus by a straight line that is fitted to the measured shifts of 11 sites. Four of those are complex ions, which we calculated in salts of our own choice. We haven't compared this nucleus's calculated couplings with measured ones.", "The gradients are those of the magnetic state, whose order, uneven filling of the orbitals or slight distortion can give a site a gradient or an asymmetry that the structure's symmetry forbids."], "caution": "The crystal's structure or ground state is in some doubt; see the notes after the results.", "structure": {"cell": {"a": 9.664, "c": 3.099}, "sites": [["Mg", "4g", 0.1689, 0.6689, 0], ["Ru", "2c", 0, 0.5, 0.5], ["Ru", "8j", 0.0732, 0.1957, 0.5], ["Ge", "2a", 0, 0, 0], ["Si", "4g", 0.3695, 0.8695, 0]], "relaxed_in": "r²SCAN", "starting_structure": "a calculated one from the Alexandria database"}, "values": {"sites": {"Ru1": {"isomer_shift_mm_per_s": -0.42, "quadrupole_coupling_mm_per_s": 0.1, "Vzz_1e21_V_per_m2": 1.23, "asymmetry": 0.29, "Vzz_axis": "at right angles to c", "contact_hyperfine_field_T": null}, "Ru2": {"isomer_shift_mm_per_s": -0.5, "quadrupole_coupling_mm_per_s": 0.2, "Vzz_1e21_V_per_m2": 2.62, "asymmetry": 0.51, "Vzz_axis": "at right angles to c", "contact_hyperfine_field_T": null}}, "mean_isomer_shift_mm_per_s": -0.48}, "ground_state": {"method": "r²SCAN", "program": "dft", "energy_above_hull_meV_per_atom": 53, "magnetic_order": "antiferromagnetic", "kind_of_order_is_decided_in_this_method": false}, "notes_on_the_results": {"notes": ["At Ru1, a coarser mesh of k-points changes the quadrupole coupling by 0.01 mm/s.", "At Ru1 the calculation gives a contact hyperfine field of size 2.9 T.", "At Ru2 the calculation gives a contact hyperfine field of size 4.2 T.", "By Löwdin's projections, Ru1's d orbitals hold 7.81 electrons, and dxy + dx²−y² − (dxz + dyz)/2 − dz² is +0.26, with z along the axis of Vzz; Ru2's d orbitals hold 7.62 electrons, and dxy + dx²−y² − (dxz + dyz)/2 − dz² is +0.03, with z along the axis of Vzz. These counts move charge from anions to cations, so they compare only between sites with like neighbours, and to about 0.03 electron. A positive imbalance makes Vzz more positive, but uneven p orbitals, which aren't counted, often outweigh it.", "The remaining notes are on the crystal's structure and ground state.", "The magnetic order is undecided, since the lowest states are too close to rank with confidence. DFT often gives a metal weak moments that the real one lacks, so this one's may not be real."]}, "run_times": {"this_property": ["r²SCAN single point with electric field gradients, 2 runs (40 atoms, spin-polarised): 66 s (90 k-points) and 1.7 min (180 k-points) on 16 vCPUs (Intel Xeon).", "r²SCAN single point (40 atoms, 160 k-points, spin-polarised): 1.9 min on 16 vCPUs (Intel Xeon).", "Together these used 74 vCPU-minutes."]}}